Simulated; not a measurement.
{"step": "RhCp(CO)2* → RhCp(CO)* + CO*", "covered_by": "O*, 8 in the cell, or 5.1 a nm²", "abbreviations": {"Cp": "cyclopentadienyl, C5H5"}, "face": "Rh(111)", "about": "Part of a network of reactions for the thermal atomic layer deposition of Rh on itself. The slab was cut from the crystal at rev-vdW-DF2's lattice (a = 3.811 Å), and is 6.6 Å thick, with its lowest 50% of atoms held. In rev-vdW-DF2's tests of this slab with Cl, CO and an adatom, a finer k-mesh than the energies' moved an energy of adsorption by up to 0.01 eV (0.6%), a wider cell (where the site was the same) by 0.04 eV (2.1%), and more held layers by 0.06 eV (3.0%), where the percentages are of those energies' mean size. The clean slab has no moment in rev-vdW-DF2, but r²SCAN+rVV10 has a magnetic state that is 3 meV an atom lower, which isn't used.", "method": "Plane-wave PAW DFT in our DFT code. rev-vdW-DF2 made the structures and vibrations, from starts that learned potentials proposed, and r²SCAN+rVV10, optB88-vdW and RPBE are single points on those structures. optB88-vdW is close kin to rev-vdW-DF2, so their agreement shows little. RPBE has no dispersion, so it binds large fragments too weakly, to the slab and to each other. A star marks what is adsorbed. Energies are electronic, with no zero-point energy unless they say so. PET-MAD ran with D3 dispersion. The slab is Rh100, with its lowest 50 atoms held, in a cell of 1.57 nm² by 25 Å, with a dipole correction. Its k-mesh is 2×2 shifted for structures and 3×3 for energies, which are extrapolated from a Gaussian smearing of 0.2 eV. Each energy had a search for lower electronic states. rev-vdW-DF2's also tested for a magnet, and the other methods have spin only where it found one. In a bond or a structure the slab's atoms are marked (s) and the layer's (l), and z is from the slab's highest atom under the layer alone. Atoms count as bonded within 1.22 times the sum of their covalent radii plus 0.1 Å, and hollows of different stacking aren't told apart. Wavenumbers are with the slab held still, so by the reduced mass the stretch of a bond to one of its atoms is too low, by up to about half where that atom is much the lighter. The layer is held still too, so the stretch of a heavy atom's bond to one of its light atoms can be several times too low. The layer's copies are spectators, and whatever the equation names is added to them. Every structure has that same count, which stay whole on the slab but are arranged anew, and its energy is taken against the layer alone, as its own search arranged it, which needn't be the lowest way. What is added can squeeze the spectators into the rest of a small cell, which can cost more than on a wide face at this coverage. Only a metal atom that is added, bare or in a complex, may bond to spectators, and not if one of its ligands is their like. Any other bond to one counts as another species, and so as another step. Whether such a layer would form, or last at a process's temperature, isn't tested here. Each reactant and product is at its lowest found, in a cell of its own with the whole layer. But RhCp(CO)2* was sought by landing the free molecule, so a lower form may lie behind a barrier. A path may pass through such a form, and the values still count from the given one.", "the_layer_alone_in_rev-vdW-DF2": {"copies_by_their_bonds": {"O to 3 Rh": 8}}, "search": "The learned potential PET-MAD began 18 scans and 40 guesses with the bonds half made, tried tops in 80 further arrangements of the spectators, and refined the lowest. DFT tried 3 of its lowest paths, and a lower one may exist. Moves between sites, of the spectators too, are taken to be faster than the step.", "known_errors": ["Against 15 barriers of small molecules on Ru, Rh, Ir and NiAl, derived from measurements (three are those of functionals that match molecular beams, one of them RPBE), the mean absolute error was 0.41 eV (46% of the mean size) in rev-vdW-DF2, 0.50 (55%) in r²SCAN+rVV10, 0.35 (39%) in optB88-vdW and 0.16 (18%) in RPBE. On average rev-vdW-DF2 put the 7 from the gas 0.56 eV (77%) too low, the 5 splittings on the surface 0.29 eV (31%) too low and the 3 recombinations 0.28 eV (22%) too high. In rev-vdW-DF2, 29 differences between them of over 0.2 eV (0.87 on average) were 58% off, and 86% had the right sign. So rev-vdW-DF2 missed our pass mark (0.2 eV and 25%, with differences under 50% off and 85% right in sign). RPBE met it. Trends between faces are barely tested. No measured case had a halogen, a precursor or a large ligand, or was on Mo or a silicide.", "In all 26 whole reactions that were checked against tabulated enthalpies (of metal halides, carbonyls and RuO₄), all four methods put the way from the gaseous precursor to the film too far uphill, by a mean 1.6 to 1.9 eV a molecule (47% to 57% of the mean size). Their spread doesn't show this error, and how it's shared among the steps is unknown.", "That check is of clean faces. Among spectators only two values were checked, water's binding among O on Ru and CO's barrier to burning among O on Rh (with 0.44 of a layer, against the measured 0.5), and the mean absolute error was 0.18 eV (20% of the mean size) in rev-vdW-DF2, 0.33 (37%) in r²SCAN+rVV10, 0.18 (21%) in optB88-vdW and 0.27 (30%) in RPBE. These are too few for a pass.", "A lower arrangement may exist. A fragment that is no step's reactant has seldom had such a start.", "Of 161 random states and tops on covered faces, a search twice as long from another seed found one lower by over 0.1 eV for 29 (18%), by 1.12 eV at most, and only a higher one for 25. It found one for 1 of the 2 that had none.", "In 14 random cases with no spin in the narrower cells, VASP's r²SCAN+rVV10 gave the saddles' heights over their two ends within 0.008 eV of this program's on average (1.0% of their mean size), and 0.04 eV at worst."], "outcome": "The top is a saddle that was converged on DFT's forces, with a negative curvature along its mode. DFT relaxations from its two sides gave the structures before and after it. Those could stop at 0.05 eV/Å, so either may be a shelf and no true minimum.", "top_above_the_reactants_eV": {"covered": {"rev-vdW-DF2": 0.07, "r²SCAN+rVV10": 0.04, "optB88-vdW": 0.06, "RPBE": 0.04, "range": "0.03 eV, of values near zero (0.03 eV without RPBE)"}, "clean": {"rev-vdW-DF2": 0.05, "r²SCAN+rVV10": 0.04, "optB88-vdW": 0.05, "RPBE": 0.03}}, "top_above_the_free_molecule_eV": {"covered": {"rev-vdW-DF2": -2.66, "r²SCAN+rVV10": -3.17, "optB88-vdW": -2.71, "RPBE": -0.73, "range": "2.44 eV, 105% of their mean size (0.51 eV without RPBE)", "signs": "agree"}, "clean": {"rev-vdW-DF2": -3.12, "r²SCAN+rVV10": -3.6, "optB88-vdW": -3.13, "RPBE": -1.39}}, "rise_of_the_top_from_the_clean_face_eV": {"rev-vdW-DF2": 0.46, "r²SCAN+rVV10": 0.43, "optB88-vdW": 0.41, "RPBE": 0.66, "range": "0.25 eV, 51% of their mean size (0.05 eV without RPBE)", "signs": "agree"}, "entrance": "PET-MAD pressed the molecule through the layer onto the slab and lifted it off in several ways, and DFT relaxed only the highest point of the lowest one or two, with the height of its centre held and springs that keep its bonds from stretching far, which can raise it. A point whose layer then moved by over 0.8 Å is passed over, so the easiest way in may be lower. It lay 2.9 Å from the slab, and at -0.61 eV against the free molecule in rev-vdW-DF2. So no clear barrier over the gas was seen, but the potential may hide one further in.", "rates": {"about": "By transition-state theory, at kT/h over the highest in free energy of the top and the two sides, with no tunnelling, diffusion or count of equivalent paths. Where two fragments meet, a constant is per site, and is to be multiplied by both coverages. The adsorbate's atoms vibrate harmonically on a rigid slab, with imaginary modes and those under 50 cm⁻¹ raised to that, which understates the entropy of what is loosely bound. They leave out the layer's own vibrations and the entropy of its arrangements. The products apart have no energy here, so no rise to them is counted.", "°C": [200, 300, 400], "forward": {"rev-vdW-DF2_zero_point_change_to_the_top_eV": 0.0, "rev-vdW-DF2_prefactor_over_the_top_at_300_°C_per_s": "4.0e+12", "log10_rate_constant_per_s": {"rev-vdW-DF2": [11.9, 12.0, 12.1], "r²SCAN+rVV10": [12.2, 12.3, 12.3], "optB88-vdW": [11.9, 12.1, 12.2], "RPBE": [12.2, 12.3, 12.4], "range": [0.3, 0.3, 0.3], "range_without_RPBE": [0.3, 0.3, 0.2]}}, "from_the_gas": {"about": "Of an ideal gas that is trapped at every collision, and then either leaves or takes this step, on 15 sites a nm². It assumes a free way to where the path begins, which may be a ready hole in the layer, so the real chance may be orders of magnitude lower.", "collisions_per_site_and_s_at_10_Pa": [5400.0, 4900.0, 4500.0], "log10_chance_per_collision_if_the_way_in_is_free": {"rev-vdW-DF2": [0.0, 0.0, 0.0], "r²SCAN+rVV10": [0.0, 0.0, 0.0], "optB88-vdW": [0.0, 0.0, 0.0], "RPBE": [0.0, -0.4, -1.0], "range": [0.0, 0.4, 1.0], "range_without_RPBE": [0.0, 0.0, 0.0]}}}, "in_rev-vdW-DF2": {"apart": {"RhCp(CO)2*": "Rh to 3 Rh; C to 1 Rh (×2)"}, "along_the_path": {"before": {"eV_against_the_top_on_the_structures_mesh": -0.09, "parting_Rh1–C14_Å": 2.1, "bonded": "Rh to 3 Rh; C to 1 Rh (×2)"}, "top": {"eV_against_the_top_on_the_structures_mesh": 0.0, "parting_Rh1–C14_Å": 2.88, "bonded": "Rh to 3 Rh; C to 1 Rh (×2)"}, "after": {"eV_against_the_top_on_the_structures_mesh": -0.22, "parting_Rh1–C14_Å": 3.43, "bonded": "Rh to 3 Rh; C to 1 Rh (×2)"}}, "at_the_top": {"bonds_to_the_slab_Å": {"Rh1–Rh(s)": [2.51, 2.67, 2.94], "C12–Rh(s)": [1.97], "C14–Rh(s)": [1.84]}, "own_bonds_Å": {"Rh1–C2": 2.23, "Rh1–C4": 2.26, "C2–C4": 1.43, "Rh1–C6": 2.21, "C4–C6": 1.43, "Rh1–C8": 2.21, "C6–C8": 1.44, "Rh1–C10": 2.23, "C2–C10": 1.44, "C8–C10": 1.42, "Rh1–C12": 2.04, "C12–O13": 1.18, "C14–O15": 1.16}, "bader_charge_e": 0.22, "bader_charges_e": {"Rh1": 0.4, "C2": -0.07, "C4": -0.07, "C6": -0.07, "C8": -0.06, "C10": -0.06, "C12": 0.84, "O13": -1.08, "C14": 0.96, "O15": -1.1}, "work_function_eV": {"the_layer_alone": 6.08, "with_it": 5.14}, "wavenumbers_cm-1": "7 55 56 66 79 91 112 120 147 236 311 314 324 336 392 407 431 443 470 541 550 797 800 814 828 865 914 915 986 997 1040 1043 1099 1246 1321 1331 1395 1409 1823 1953 3131 3139 3146 3150 3162", "to_the_nearest_spectators_Å": ["H7–O(l) 2.61", "H5–O(l) 2.63", "C14–O(l) 2.98"], "structure_Å": "Rh1 0.00 0.00 2.14; C2 0.13 1.49 3.79; H3 -0.47 2.40 3.79; C4 1.44 1.36 3.22; H5 2.02 2.15 2.74; C6 1.84 -0.01 3.37; H7 2.78 -0.44 3.02; C8 0.80 -0.70 4.08; H9 0.80 -1.76 4.33; C10 -0.25 0.23 4.35; H11 -1.20 0.01 4.84; C12 -1.18 -1.66 2.01; O13 -1.74 -2.30 2.82; C14 -2.63 1.16 1.97; O15 -3.04 1.37 3.03; Rh(s) -2.07 0.86 0.24; Rh(s) -0.81 -1.49 0.08; Rh(s) 0.63 0.88 -0.13; O(l) 4.62 0.07 1.25; O(l) 3.25 3.92 1.24; O(l) -4.82 -0.71 1.20"}}, "doubts": ["Some of these results are doubtful; see the notes after them."], "notes_on_the_results": {"doubts": ["On PET-MAD 7 of 64 starts of RhCp(CO)2* on the clean face broke up, so it may split as it lands. Its state is only the lowest that stayed whole.", "On a rigid slab the saddle has no imaginary mode, so its lowest one is left out of the rates."]}, "run_times": ["a search for a fragment's layers with the learned potential PET-MAD (133 atoms): 1,316 s on 16 vCPUs (AMD EPYC).", "anneals by molecular dynamics, and relaxations with a learned potential, and not DFT (108 atoms): 112 s on one shared H100.", "relaxations with a learned potential, and not DFT (108 atoms): 1 s on one shared H100.", "rev-vdW-DF2 relaxation of a slab in our DFT code, 4 runs (108 atoms): 73 to 109 s each on 16 vCPUs (AMD EPYC).", "rev-vdW-DF2 single point on a slab in our DFT code, with a search for lower electronic states, 4 runs (108 to 123 atoms): 47 to 1,408 s each on 16 vCPUs (AMD EPYC).", "a search for a fragment's poses with the learned potential PET-MAD (115 atoms): 945 s on 16 vCPUs (AMD EPYC).", "a search for a step's saddles with the learned potential PET-MAD, 2 runs (115 to 123 atoms): 1,396 to 1,841 s each on 16 vCPUs (AMD EPYC).", "a search for a fragment's poses among spectators with the learned potential PET-MAD (123 atoms): 1,003 s on 16 vCPUs (AMD EPYC).", "rev-vdW-DF2 search for a saddle and its ends in our DFT code, with the learned potential PET-MAD choosing the steps (123 atoms): 2,468 s on 16 vCPUs (AMD EPYC).", "r²SCAN+rVV10 single point on a slab in our DFT code, with a search for lower electronic states, 2 runs (108 to 123 atoms): 278 to 595 s each on 16 vCPUs (AMD EPYC).", "optB88-vdW single point on a slab in our DFT code, with a search for lower electronic states, 2 runs (108 to 123 atoms): 90 to 159 s each on 16 vCPUs (AMD EPYC).", "RPBE single point on a slab in our DFT code, with a search for lower electronic states, 2 runs (108 to 123 atoms): 76 to 128 s each on 16 vCPUs (AMD EPYC).", "rev-vdW-DF2 force constants of an adsorbate by finite differences in our DFT code, 3 runs (123 atoms): 1,152 to 1,581 s each on 16 vCPUs (AMD EPYC)."]}